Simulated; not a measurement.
{"formula": "SmCdGa", "space_group": "P-62m", "property": "Seebeck coefficient against doping and temperature", "of": {"carriers": "electrons"}, "method": {"name": "Boltzmann equation at a constant relaxation time, on r²SCAN's bands with spin–orbit coupling", "program": "VASP 6.6.1 and BoltzTraP2 26.3.1", "known_error": "In our tests on six undoped semimetals at 300 K, it had the wrong sign in four, and missed the measured coefficients by 9 to 177 μV/K. In later tests with our DFT code on ScAs and WSi₂, whose bands overlap by over 1 eV, it had the right signs, and missed their small coefficients by up to 7 μV/K. Our only test on a doped crystal whose bands overlap by over 0.1 eV in r²SCAN was Cu₃SbSe₄, which is really a semiconductor, and there it missed measured coefficients by up to 340 μV/K."}, "notes": ["The bands are VASP's, with its own PAW files, since our DFT code can't give spin–orbit coupling with the PAW files that we made to hold 4f in the core. So their gap without the coupling can differ from the ground state's.", "BoltzTraP2 interpolated the bands from 613 k-points that symmetry leaves distinct, and misses further points near the edges by about 1 meV.", "Each mass is that of one parabolic band with as many electrons and the same conductivity or Seebeck coefficient. Those are of the electrons alone, and count the undoped crystal's own among them.", "The values without an axis are for grains of all orientations side by side.", "While one sign of carrier conducts, the coefficient depends on how the relaxation time changes with energy, and not on its length. The second set of values has scattering in proportion to the density of states, which in doped crystals missed measurements by more, nearly always falling short, and sometimes had the wrong sign. Among undoped semimetals it had the measured sign in CoSi, NbP, NbAs, TaAs and ScAs, but on r²SCAN's bands not in Fe₂VAl.", "Doping only moves the Fermi level in the static crystal's bands, which is crude at 10²¹ per cm³. Phonon drag and polarons are left out, and whether the crystal can be so doped or so heated isn't calculated.", "The remaining notes are on the crystal's structure and ground state.", "Sm is calculated as trivalent, with its 4f electrons held in the core, so their moment and levels are left out. Its PAW file is pslibrary's, regenerated with an added f projector that was set by agreement with VASP."], "caution": "Some of these results are doubtful; see the notes after them.", "values": {"net_doping_per_cm3": [1e+18, 1e+19, 1e+20, 1e+21], "seebeck_coefficient_microvolt_per_K": {"300 K": [-17, -17, -15, -17], "600 K": [-26, -26, -28, -35], "900 K": [-23, -24, -28, -46]}, "seebeck_coefficient_with_scattering_by_density_of_states_microvolt_per_K": {"300 K": [0, 0, 0, 19], "600 K": [-2, -1, 0, 18], "900 K": [-3, -2, -1, 14]}, "seebeck_coefficient_by_axis_microvolt_per_K": {"a": {"300 K": [-4, -4, -3, -41], "600 K": [-17, -18, -22, -68], "900 K": [-27, -28, -34, -78]}, "c": {"300 K": [-24, -24, -21, -5], "600 K": [-31, -31, -30, -16], "900 K": [-22, -22, -24, -25]}}, "conductivity_over_relaxation_time_1e18_per_ohm_m_s": {"300 K": [46, 47, 48, 63], "600 K": [46, 46, 48, 63], "900 K": [49, 49, 50, 63]}, "conductivity_over_relaxation_time_by_axis_1e18_per_ohm_m_s": {"a": {"300 K": [23, 23, 23, 32], "600 K": [24, 24, 24, 34], "900 K": [27, 27, 27, 37]}, "c": {"300 K": [93, 94, 99, 120], "600 K": [91, 92, 95, 120], "900 K": [94, 95, 96, 110]}}, "undoped_seebeck_coefficient_microvolt_per_K": {"300 K": -17, "600 K": -26, "900 K": -23}, "undoped_seebeck_coefficient_with_scattering_by_density_of_states_microvolt_per_K": {"300 K": 0, "600 K": -2, "900 K": -3}, "undoped_seebeck_coefficient_by_axis_microvolt_per_K": {"a": {"300 K": -4, "600 K": -17, "900 K": -27}, "c": {"300 K": -24, "600 K": -31, "900 K": -22}}, "undoped_conductivity_over_relaxation_time_1e18_per_ohm_m_s": {"300 K": 46, "600 K": 46, "900 K": 49}, "undoped_conductivity_over_relaxation_time_by_axis_1e18_per_ohm_m_s": {"a": {"300 K": 23, "600 K": 24, "900 K": 27}, "c": {"300 K": 93, "600 K": 91, "900 K": 94}}, "undoped_carriers_of_each_sign_per_cm3": {"300 K": 2.8e+20, "600 K": 3.3e+20, "900 K": 4.4e+20}, "fermi_level_above_the_conduction_band_bottom_eV": {"300 K": [0.14, 0.14, 0.16, 0.29], "600 K": [0.13, 0.14, 0.15, 0.28], "900 K": [0.13, 0.13, 0.14, 0.26]}, "conductivity_mass_in_electron_masses": {"300 K": [0.29, 0.3, 0.33, 0.57], "600 K": [0.37, 0.37, 0.39, 0.61], "900 K": [0.48, 0.48, 0.49, 0.66]}, "seebeck_mass_in_electron_masses": {"300 K": [0.74, 0.74, 0.73, 0.99], "600 K": [0.86, 0.86, 0.86, 1.1], "900 K": [0.98, 0.98, 0.99, 1.1]}, "highest_power_factor_over_relaxation_time_1e10_W_per_m_K2_s": {"300 K": 1.8, "600 K": 7.5, "900 K": 13}, "doping_at_that_power_factor_per_cm3": {"300 K": 1e+21, "600 K": 1e+21, "900 K": 1e+21}, "seebeck_coefficient_at_that_power_factor_microvolt_per_K": {"300 K": -17, "600 K": -35, "900 K": -46}, "overlap_of_these_bands_eV": 0.52}, "structure": {"cell": {"a": 7.317, "c": 4.44}, "sites": [["Sm", "3f", 0.4217, 0, 0], ["Cd", "3g", 0.7521, 0, 0.5], ["Ga", "1a", 0, 0, 0], ["Ga", "2d", "1/3", "2/3", 0.5]], "relaxed_in": "r²SCAN", "starting_structure": "a calculated one from the Materials Project"}, "ground_state": {"method": "r²SCAN", "program": "our DFT code", "energy_above_hull_meV_per_atom": 0, "magnetic_order_without_4f_moments": "none"}, "notes_on_the_results": {"notes": ["The undoped crystal's own electrons and holes change the coefficient by 10 μV/K or more up to 10²¹ per cm³ at 300 K, up to 10²¹ at 600 K and up to 10²¹ at 900 K, and the second set's often at heavier doping and lower temperature too. Those values hang on the overlap, and on giving electrons and holes the same relaxation time. r²SCAN can close a real gap. In our DFT code and without spin–orbit coupling, HSE06 gives these bands no gap.", "The bands have an overlap of 0.52 eV, against an overlap of 0.53 eV without spin–orbit coupling. A narrow gap or an overlap can change much with the method, and these results with it. The 4f electrons of Sm are held in the core. That leaves out their moments, which would scatter the carriers, and their levels, which may lie in the gap and trap them.", "Within 0.3 eV of their bottom, the conduction bands have minima at a point near k = (0.22, 0.2, 0) (6 valleys) and at K (2 valleys, 0.27 eV higher). Here k is in the reciprocal axes of the conventional cell. Valleys with a barrier of under 15 meV between them count as one.", "If the real crystal has a gap, even HSE06 may leave it too narrow or closed, since the structure was relaxed without one, which can move the bonds that set it.", "The undoped values hang on the overlap, and the coefficient above all on the assumption that electrons and holes have the same relaxation time.", "The highest power factor is sought among the dopings of 10¹⁷ to 10²¹ per cm³ that give the coefficient the carriers' own sign, and leave the Fermi level within 0.5 eV of the overlap. At 300, 600 and 900 K it is still rising at one of those limits. At 300, 600 and 900 K its coefficient is under 100 μV/K in size, so the carriers' own conduction of heat would leave a poor thermoelectric.", "The remaining notes are on the crystal's structure and ground state.", "Only estimates put some other structures of this formula higher, so one may still be lower. They rest partly on a stored DFT result in VASP's r²SCAN, shifted by a fit to the scale of our DFT code's r²SCAN, and partly on a structure that a learned potential relaxed, and DFT didn't."]}, "run_times": {"this_property": ["VASP, r²SCAN single point, 2 runs (9 atoms): 86 s (36 k-points, light settings) and 5.8 min (324 k-points) on 4 vCPUs (Intel Xeon).", "VASP, r²SCAN single point with band energies (9 atoms, 243 k-points, bands at 297 k-points): 6.4 min on 16 vCPUs (Intel Xeon).", "VASP, r²SCAN+SOC single point with band energies, 4 runs (9 atoms, 360 k-points): from 24 min (bands at 25 k-points) to 1.8 h (bands at 244 k-points) on 16 vCPUs, summing to 5.1 h.", "BoltzTraP2, band interpolation and Boltzmann transport (9 atoms, 22 bands, 613 irreducible k-points): 41 s on 4 vCPUs (AMD EPYC).", "BoltzTraP2, band interpolation and search for valleys (9 atoms, 22 bands, 613 irreducible k-points): 25 s on 4 vCPUs (AMD EPYC).", "Together these used 83 vCPU-hours."]}}